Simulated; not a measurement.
{"formula": "VCr4Mn5", "space_group": "P4/mmm", "property": "plasma frequency and Fermi velocity", "method": {"name": "r²SCAN", "program": "The DFT code and BoltzTraP2 26.3.1", "known_error": "In our tests on 28 metals, its plasma frequencies missed the measured ones by 13% in the median and were mostly too high, most of all in the magnets Fe and FeSn, at 1.7 and 2.6 times the measured."}, "notes": ["BoltzTraP2 interpolated the bands from 366 irreducible k-points. The sums over the Fermi surface are at 300 K, without spin–orbit coupling. The plasma frequency is Drude's, unscreened. All electrons are taken to have one mean free path λ, which isn't calculated. Correlations that make electrons heavier are left out.", "These are the figures of the magnetic order that is given, and can change much with that order.", "The remaining notes are on the crystal's structure and ground state.", "r²SCAN puts the magnetic metals Cr, Fe and Co too low in energy beside many of their compounds, so one that has been made can seem unstable, most of all where that element is among its competing phases.", "r²SCAN can give a metal moments that are too large, or that the real one lacks, and can choose the wrong order.", "r²SCAN's large moments on Cr or Mn made several metals' volumes over 5% too large in our tests."], "structure": {"cell": {"a": 3.043, "c": 15.121}, "sites": [["V", "1a", 0, 0, 0], ["Cr", "2g", 0, 0, 0.1993], ["Cr", "2g", 0, 0, 0.3996], ["Mn", "1d", 0.5, 0.5, 0.5], ["Mn", "2h", 0.5, 0.5, 0.0972], ["Mn", "2h", 0.5, 0.5, 0.2986]], "relaxed_in": "r²SCAN", "starting_structure": "a calculated one from the Alexandria database"}, "values": {"plasma_frequency_eV": 4.6, "rms_fermi_velocity_1e5_m_per_s": 4.67, "resistivity_times_mean_free_path_1e-16_ohm_m2": 11.9, "lowest_plasma_frequency_eV": 4.28, "highest_plasma_frequency_eV": 4.76, "resistivity_times_mean_free_path_along_best_axis_1e-16_ohm_m2": 10.5, "resistivity_times_mean_free_path_along_worst_axis_1e-16_ohm_m2": 16.3, "spin_polarisation_of_current_percent": 72}, "ground_state": {"method": "r²SCAN", "program": "dft", "energy_above_hull_meV_per_atom": 7, "magnetic_order": "ferrimagnetic"}, "notes_on_the_results": {"notes": ["The plasma frequency is 4.76 eV in the ab plane and 4.28 along c, with a root mean square of 4.60.", "The resistivity times λ is 10.5 × 10⁻¹⁶ Ω m² in the ab plane and 16.3 along c, with a harmonic mean of 11.9.", "The mean plasma frequency is 4.27 eV for the majority spin and 1.72 eV for the minority spin, which add in squares. In these sums the two spins have 0.31 and 0.21 states per eV and atom, with root-mean-square velocities of 5.60 and 2.75 × 10⁵ m/s. With one relaxation time, the current's spin polarisation is 72%, in favour of the majority spin."]}, "run_times": {"this_property": ["r²SCAN single point with band energies, 5 runs (10 atoms, 676 k-points, spin-polarised): from 9 s (bands at 63 k-points) to 29 s (bands at 366 k-points) on 16 vCPUs (AMD EPYC), summing to 1.8 min.", "BoltzTraP2, band interpolation and Boltzmann transport, 3 runs (10 atoms): from 12 s (20 bands, 144 irreducible k-points) to 16 s (19 bands, 63 irreducible k-points) on 4 vCPUs (AMD EPYC), summing to 42 s.", "Together these used 31 vCPU-minutes."]}}